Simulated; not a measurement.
{"formula": "Hg2ZnS3", "space_group": "Cmc2_1", "property": "spin–orbit splittings at the band edges", "method": {"name": "r²SCAN with spin–orbit coupling", "program": "dft", "known_error": "In our tests on 11 semiconductors with no atom heavier than tellurium, r²SCAN's split-off energies were typically 5% under the measured ones (in Carrier and Wei, arXiv:cond-mat/0403409), while its gaps are usually too narrow, and its spin splittings have had only one test against measurement (Sakano et al., arXiv:1205.3005)."}, "notes": ["The bands, and so the gap, were made self-consistent with spin–orbit coupling, with no atom moved."], "caution": "Some of these results are doubtful; see the notes after them.", "structure": {"cell": {"a": 12.163, "b": 7.033, "c": 6.626}, "sites": [["Hg", "8b", 0.1621, 0.1709, 0], ["Zn", "4a", 0, 0.3397, 0.4985], ["S", "4a", 0, 0.3577, 0.8524], ["S", "8b", 0.1558, 0.1776, 0.3876]], "relaxed_in": "r²SCAN", "starting_structure": "a calculated one from the Alexandria database"}, "values": {"r²SCAN_gap_without_the_coupling_eV": 0.64, "r²SCAN_gap_with_the_coupling_eV": 0.62, "valence_top_at": "Γ", "conduction_bottom_at": "Γ", "valence_spin_splitting_meV": 1, "valence_spin_splitting_coefficient_α_eV_Å": 0.14, "conduction_spin_splitting_meV": 0, "conduction_spin_splitting_coefficient_α_eV_Å": 0.05}, "ground_state": {"method": "r²SCAN", "program": "dft", "energy_above_hull_meV_per_atom": 27, "magnetic_order": "none"}, "notes_on_the_results": {"notes": ["r²SCAN's gap with the coupling, 0.62 eV, is well under HSE06's with spin–orbit coupling, 1.25, which can make the spin splittings many times too large.", "Without the coupling, the valence edge at Γ has three levels within 131 meV. With it, the second pair of levels there lies 43 meV lower than the first, and the third 147 meV lower. The closest fit to one threefold level has a split-off energy of 51 meV, with the reverse of the coupling's sign in p orbitals. That doesn't count as a value, since unrelated levels can fit an energy so far under their spread by chance.", "Without the coupling, the conduction edge isn't a threefold level that lies clear of the other bands, so it gets no split-off energy.", "Spins at the valence edge: the band's two branches lie within 1 meV of each other. Near Γ they part by 2αk, with a linear coefficient α of 0.14 eV Å along [1 0 0] and next to nothing across it. The spins keep mostly to one axis, along [0 1 0]. Their component along it makes up 100% of their squared length, with each direction of k weighted by its splitting squared.", "Spins at the conduction edge: the band's two branches lie within 1 meV of each other. Near Γ they part by 2αk, with a linear coefficient α of 0.05 eV Å across [0 0 1] and next to nothing along it. The spins circle round the point at right angles to k, in Rashba's pattern. Their component along any one axis makes up at most 60% of their squared length, with each direction of k weighted by its splitting squared.", "The remaining notes are on the crystal's structure and ground state.", "Without spin–orbit coupling, a narrow gap in r²SCAN of a compound of Sb, Te, Hg or Tl can be too wide as well as too narrow."]}, "run_times": {"this_property": ["r²SCAN+SOC single point with band energies (12 atoms, 60 k-points, with a search for the band edges): 2.6 min on 16 vCPUs (AMD EPYC)."]}}